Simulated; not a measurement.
{"formula": "K2NpSe3", "space_group": "C2/m", "property": "Mössbauer parameters", "of": {"nucleus": "237Np"}, "method": {"name": "r²SCAN+rVV10", "program": "dft", "known_error": "In our tests its isomer shifts missed 6 measured ones by 6 mm/s on average, of a range of 92."}, "notes": ["The parameters are for atoms at rest. They are calculated with harder PAW data than usual. Velocities are for the γ ray of 59.54 keV. The coupling is eQVzz, for the ground level's tabulated quadrupole moment Q of +3886 mb (Stone, IAEA, INDC(NDS)-0833, 2021).", "The isomer shift is against NpAl₂, from the density at the nucleus by a straight line that is fitted to the measured shifts of 6 sites. So few sites, of which only one is in a metal, make the known error itself unsure. The one of Np(VI) was missed by 16 mm/s when it was left out of the fit. We haven't compared this nucleus's calculated couplings with measured ones.", "Spin–orbit coupling is left out, which can move the gradients at and beside Np. In our tests it moved some heavy elements' by next to nothing, and Bi's in Bi₂Se₃ by over half.", "The gradients are those of the magnetic state, whose order, uneven filling of the orbitals or slight distortion can give a site a gradient or an asymmetry that the structure's symmetry forbids.", "The remaining notes are on the crystal's structure and ground state.", "A partly filled 5f shell has several states in r²SCAN, and a calculation can end in one that is up to 0.1 eV per atom above the lowest, with another gap and another ranking of the magnetic orders.", "The ground state's moments on neptunium are the spins alone, without the orbital moments that spin–orbit coupling brings. The real moments on neptunium, and their order, may be quite different, or they may vanish.", "r²SCAN puts the filled 5f levels of neptunium too high and the empty ones too low, so the real gap may be much wider than r²SCAN's.", "With spin–orbit coupling a gap in r²SCAN+rVV10 is usually too narrow, so it needn't be nearer the real one than the gap without.", "r²SCAN+rVV10 can choose the wrong magnetic order, or give one to a crystal that really has none."], "structure": {"cell": {"a": 7.469, "b": 12.922, "c": 7.967, "beta": 108.38}, "sites": [["K", "2a", 0, 0, 0], ["K", "2d", 0, 0.5, 0.5], ["K", "4g", 0, 0.3456, 0], ["Np", "4h", 0, 0.1678, 0.5], ["Se", "4i", 0.2014, 0, 0.7093], ["Se", "8j", 0.2423, 0.1854, 0.2867]], "relaxed_in": "r²SCAN+rVV10", "starting_structure": "a calculated one from the Alexandria database"}, "values": {"sites": {"Np": {"isomer_shift_mm_per_s": 0, "quadrupole_coupling_mm_per_s": null}}}, "ground_state": {"method": "r²SCAN+rVV10", "program": "dft", "energy_above_hull_meV_per_atom": 0, "magnetic_order": "antiferromagnetic"}, "notes_on_the_results": {"notes": ["At Np the calculation gives a quadrupole coupling eQVzz of −22.08 mm/s, from Vzz = −11.3 at 55° to its shortest bond (to Se) and η = 0.12, with Vzz in 10²¹ V/m².", "No quadrupole coupling is given as a value, since the f shell may be partly filled, and this calculation can't be relied on for which of its orbitals are filled.", "No hyperfine field is given, since at Np it usually comes mostly from the 5f electrons' orbital moment, which needs spin–orbit coupling.", "The remaining notes are on the crystal's structure and ground state.", "In rougher runs, whose k-points may differ, another magnetic order lies only 0.3 meV per Np below the one that is given, and has a gap in r²SCAN+rVV10 that is about 0.3 eV narrower. Relaxing the crystal in its magnetic order failed or led to another order, so its structure is not its own minimum."]}, "run_times": {"this_property": ["r²SCAN+rVV10 single point with electric field gradients (12 atoms, 5×5×5 k-mesh, spin-polarised, 800 eV cutoff): 4.2 min on 32 vCPUs (AMD EPYC)."]}}